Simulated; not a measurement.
{"formula": "Ba2LuUO6", "space_group": "Fm-3m", "property": "electric field gradients and quadrupole couplings", "method": {"name": "r²SCAN+U (U = 1 eV on uranium)", "program": "dft", "known_error": "In our tests on 74 crystals, none a known magnet or with a U, 83 quadrupole couplings lay typically 10% from the measured ones, but small ones can be far off, and in four salts with nearly degenerate d orbitals Fe's Mössbauer splittings were mostly 1.6 to 3 times too large."}, "notes": ["The gradients are for atoms at rest. Vzz is the tensor's principal value of largest size. A coupling is the size of eQVzz/h, for the isotope's tabulated quadrupole moment Q (Stone, IAEA, INDC(NDS)-0833, 2021).", "Spin–orbit coupling is left out, which can move the gradients at and beside Lu and U. In our tests it moved some heavy elements' by next to nothing, and Bi's in Bi₂Se₃ by over half.", "The gradients are those of the magnetic state, whose order, uneven filling of the orbitals or slight distortion can give a site a gradient or an asymmetry that the structure's symmetry forbids. Where it makes a site's atoms differ, the largest is given. An NQR line leaves out the hyperfine field of that order, which would split it.", "The remaining notes are on the crystal's structure and ground state.", "The ground state's moments on uranium are the spins alone, without the orbital moments that spin–orbit coupling brings. The real moments on uranium, and their order, may be quite different, or they may vanish.", "In our tests on UO₂, CeO₂ and CeF₃, the gap in r²SCAN+U was about 1 to 3 eV too narrow (against the measured gaps in Chen and Kaltsoyannis, J. Phys. Chem. C 126, 11426, 2022; Lukens et al., Chemical Science, 2023; and Itoh et al., Journal of Luminescence, 2009).", "With spin–orbit coupling a gap in r²SCAN+U is usually too narrow, so it needn't be nearer the real one than the gap without.", "r²SCAN+U can choose the wrong magnetic order, or give one to a crystal that really has none."], "caution": "The crystal's structure or ground state is in some doubt; see the notes after the results.", "structure": {"cell": {"a": 8.672}, "sites": [["Ba", "8c", 0.25, 0.25, 0.25], ["Lu", "4a", 0, 0, 0], ["U", "4b", 0.5, 0.5, 0.5], ["O", "24e", 0.2526, 0, 0]], "relaxed_in": "r²SCAN+U (U = 1 eV on uranium)", "starting_structure": "a calculated one from the Materials Project"}, "values": {"sites": {"Ba": {"Vzz_1e21_V_per_m2": 0.0}, "Lu": {"Vzz_1e21_V_per_m2": 0.0}, "U": {"Vzz_1e21_V_per_m2": 0.0}, "O": {"Vzz_1e21_V_per_m2": -1.33, "asymmetry": 0.0, "Vzz_axis": "along ⟨100⟩ (along its bonds to Lu and U)", "isotope": "17O", "quadrupole_coupling_size_MHz": 0.824, "highest_NQR_line_MHz": 0.247}}}, "ground_state": {"method": "r²SCAN+U", "program": "dft", "energy_above_hull_meV_per_atom": 16, "magnetic_order": "antiferromagnetic"}, "notes_on_the_results": {"notes": ["Among the atoms of O, Vzz lies along 3 different directions.", "By Löwdin's projections, O's p orbital along the axis of Vzz holds 1.61 electrons, and the two across it 1.64 each on average. These counts move charge from anions to cations, so they compare only between sites with like neighbours, and to about 0.03 electron. In our tests an imbalance of under 0.2 electron followed the gradient poorly.", "The remaining notes are on the crystal's structure and ground state.", "The crystal lies 16 meV per atom above another structure of this formula, one from our own calculations in space group P2_1/c.", "The electrons with a U may settle in several states, and this is the lowest that a search found in this cell."]}, "run_times": {"this_property": ["r²SCAN+U single point with electric field gradients (20 atoms, 108 k-points, spin-polarised): 30 s on 16 vCPUs (Intel Xeon).", "r²SCAN+U single point (20 atoms, 108 k-points, spin-polarised): 31 s on 16 vCPUs (Intel Xeon).", "Together these used 16 vCPU-minutes."]}}